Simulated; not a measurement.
{"formula": "CaSn2S5", "space_group": "Pmmn", "property": "orbital make-up of the electronic states", "method": {"name": "r²SCAN+rVV10, with Löwdin's projections of the states", "program": "our DFT code", "known_error": "In our tests on 61 crystals, our DFT code and VASP agreed within 0.05 eV on a centre and 1 point on a share nine times in ten, but another choice of orbitals often changes a share by 10 to 60% of itself, and typically moves a centre by 0.1 eV, or by 0.3 for an early metal's d and 0.7 for a metal's p."}, "notes": ["Our DFT code projects the states on free atoms' orbitals, made orthogonal by Löwdin's method, and our own script averages over energy, so counts and shares are approximate.", "A shell's centre is the mean energy of the middle 80% of its filled states, over all its element's atoms, and its marks are the means around their 10% and 90% points. Its count includes its share of the bonds, so a formally empty shell has one too.", "Energies are from the valence-band top, and states are counted down to −17 eV. A shell may have gaps between its marks, so its centre is a mean and needn't be a level. Weight in a distant band can pull a mark far out, and the centre too.", "The shares of the highest filled and the lowest empty state are means over any states that are degenerate with them. Those within 0.3 eV can differ, since a flatter band nearby can outweigh that state.", "The rest of the states lies in shells that aren't named, such as most elements' outer s, or in no orbital, as between the atoms. Most metals' empty p shells aren't projected on, so their neighbours' counts and shares take in part of that weight.", "The empty d shell of Ca is projected on for the shares, and not for the counts.", "The d shell of Ca is wide enough to take in part of the neighbours' states, so its weight in the filled states can be too high.", "These states are calculated without spin–orbit coupling, which would split Sn 5p.", "The remaining notes are on the crystal's structure and ground state.", "The gap in r²SCAN+rVV10 is typically 20 to 30% too narrow, by our tests."], "caution": "The crystal's structure or ground state is in some doubt; see the notes after the results.", "values": {"filled_shells": {"Sn 5s": {"electrons_per_atom": 1.2, "centre_eV": -8.22, "lower_mark_eV": -13.3, "upper_mark_eV": -5.3}, "Sn 5p": {"electrons_per_atom": 2.0, "centre_eV": null, "lower_mark_eV": null, "upper_mark_eV": -2.2}, "S 3p": {"electrons_per_atom": 4.8, "centre_eV": -1.92, "lower_mark_eV": -4.6, "upper_mark_eV": -0.4}}, "shares_within_0.3_eV_of_the_valence_band_top_percent": {"S 3p": 94, "Ca 3d": 3, "Sn 5p": 1, "the rest": 2}, "shares_within_0.3_eV_of_the_conduction_band_bottom_percent": {"S 3p": 41, "Sn 5s": 34, "Sn 5p": 8, "Ca 3d": 3, "the rest": 15}, "shares_of_the_highest_filled_state_percent": {"S 3p": 96, "Sn 5p": 1, "Ca 3d": 1, "the rest": 1}, "shares_of_the_lowest_empty_state_percent": {"S 3p": 38, "Sn 5s": 34, "Sn 5p": 6, "Ca 3d": 2, "the rest": 20}}, "structure": {"origin_choice": 2, "cell": {"a": 3.815, "b": 17.381, "c": 6.462}, "sites": [["Ca", "2a", 0.25, 0.25, 0.0327], ["Sn", "4e", 0.25, 0.6245, 0.4892], ["S", "2b", 0.25, 0.75, 0.303], ["S", "4e", 0.25, 0.066, 0.6835], ["S", "4e", 0.25, 0.6396, 0.8456]], "relaxed_in": "r²SCAN+rVV10", "starting_structure": "a calculated one from the Alexandria database"}, "ground_state": {"method": "r²SCAN+rVV10", "program": "our DFT code", "energy_above_hull_meV_per_atom": 125, "magnetic_order": "none"}, "notes_on_the_results": {"notes": ["Part of Sn 5p lies far down, among the s bands, which pull its lower mark down to −12.4 eV, and can pull its centre too, which comes out at −5.54 eV, so neither is given as a value.", "The remaining notes are on the crystal's structure and ground state.", "Another structure of this formula, one from the Materials Project in space group Pbam, lies 48 meV per atom below the crystal."]}, "run_times": {"this_property": ["Our DFT code, r²SCAN+rVV10 single point with density of states, 2 runs (16 atoms, 84 k-points, 540-point k-mesh for the density of states): 33 to 34 s each on 16 vCPUs (AMD EPYC).", "Of these, the runs added for the analysis of the shells (methods run: r²SCAN+rVV10) used 9.1 vCPU-minutes.", "Of these, the runs added for the analysis of the band edges (methods run: r²SCAN+rVV10) used 8.8 vCPU-minutes.", "A calculation may also rest on runs that weren't added for it."]}}